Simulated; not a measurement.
{"formula": "C14H38N4NiO10", "space_group": "P-1", "property": "electric field gradients and quadrupole couplings", "method": {"name": "r²SCAN+rVV10", "program": "our DFT code", "known_error": "In our tests on 74 crystals, none a known magnet or with a U, 83 quadrupole couplings lay typically 10% from the measured ones, but small ones can be far off, and in four salts with nearly degenerate d orbitals Fe's Mössbauer splittings were mostly 1.6 to 3 times too large."}, "notes": ["The gradients are for atoms at rest. Vzz is the tensor's principal value of largest size. A coupling is the size of eQVzz/h, for the isotope's tabulated quadrupole moment Q (Stone, IAEA, INDC(NDS)-0833, 2021). A site's number counts its element's sites in the structure's order.", "The gradient at Ni is less sure than the known error says. In our repeats of gradients over 0.3 × 10²¹ V/m² that passed our other checks, our DFT code's and VASP's sizes differed by over a quarter at 17 of 48 sites of Ni and 12 of 44 of Ir, against 4% of all others.", "The gradients are those of the magnetic state, whose order, uneven filling of the orbitals or slight distortion can give a site a gradient or an asymmetry that the structure's symmetry forbids. Where it makes a site's atoms differ, the largest is given. An NQR line leaves out the hyperfine field of that order, which would split it.", "Our tests had no ²H, and no ¹⁴N in a molecule. Where water or a CH₃, NH₃ or NH₄ group turns, a measured coupling is an average, and can be far smaller.", "The remaining notes are on the crystal's structure and ground state.", "Without a U, the gap in r²SCAN+rVV10 of a compound with moments on an open d shell can be several times too narrow.", "r²SCAN+rVV10 can choose the wrong magnetic order, or give one to a crystal that really has none."], "caution": "Some of these results are doubtful; see the notes after them.", "values": {"sites": {"N1": {"Vzz_1e21_V_per_m2": -7.63, "asymmetry": 0.33, "Vzz_axis": "at 64° to the line to its nearest atom, an H", "isotope": "14N", "quadrupole_coupling_size_MHz": 3.77, "highest_NQR_line_MHz": 3.14}, "N2": {"Vzz_1e21_V_per_m2": -7.68, "asymmetry": 0.37, "Vzz_axis": "at 63° to the line to its nearest atom, an H", "isotope": "14N", "quadrupole_coupling_size_MHz": 3.79, "highest_NQR_line_MHz": 3.2}, "H1": {"Vzz_1e21_V_per_m2": 2.66, "asymmetry": 0.07, "isotope": "2H", "quadrupole_coupling_size_MHz": 0.184, "highest_NQR_line_MHz": 0.141}, "H2": {"Vzz_1e21_V_per_m2": 2.67, "asymmetry": 0.06, "isotope": "2H", "quadrupole_coupling_size_MHz": 0.184, "highest_NQR_line_MHz": 0.141}, "H3": {"Vzz_1e21_V_per_m2": 2.76, "asymmetry": 0.04, "isotope": "2H", "quadrupole_coupling_size_MHz": 0.19, "highest_NQR_line_MHz": 0.145}, "H4": {"Vzz_1e21_V_per_m2": 2.61, "asymmetry": 0.05, "isotope": "2H", "quadrupole_coupling_size_MHz": 0.181, "highest_NQR_line_MHz": 0.138}, "H5": {"Vzz_1e21_V_per_m2": 2.6, "asymmetry": 0.06, "isotope": "2H", "quadrupole_coupling_size_MHz": 0.18, "highest_NQR_line_MHz": 0.137}, "H6": {"Vzz_1e21_V_per_m2": 2.71, "asymmetry": 0.06, "isotope": "2H", "quadrupole_coupling_size_MHz": 0.187, "highest_NQR_line_MHz": 0.143}, "H7": {"Vzz_1e21_V_per_m2": 2.67, "asymmetry": 0.05, "isotope": "2H", "quadrupole_coupling_size_MHz": 0.184, "highest_NQR_line_MHz": 0.141}, "H8": {"Vzz_1e21_V_per_m2": 3.07, "asymmetry": 0.14, "isotope": "2H", "quadrupole_coupling_size_MHz": 0.212, "highest_NQR_line_MHz": 0.167}, "H9": {"Vzz_1e21_V_per_m2": 2.7, "asymmetry": 0.06, "isotope": "2H", "quadrupole_coupling_size_MHz": 0.187, "highest_NQR_line_MHz": 0.143}, "H10": {"Vzz_1e21_V_per_m2": 2.72, "asymmetry": 0.03, "isotope": "2H", "quadrupole_coupling_size_MHz": 0.188, "highest_NQR_line_MHz": 0.142}, "H11": {"Vzz_1e21_V_per_m2": 2.96, "asymmetry": 0.15, "isotope": "2H", "quadrupole_coupling_size_MHz": 0.204, "highest_NQR_line_MHz": 0.161}, "H12": {"Vzz_1e21_V_per_m2": 2.67, "asymmetry": 0.05, "isotope": "2H", "quadrupole_coupling_size_MHz": 0.185, "highest_NQR_line_MHz": 0.141}, "H13": {"Vzz_1e21_V_per_m2": 3.18, "asymmetry": 0.16, "isotope": "2H", "quadrupole_coupling_size_MHz": 0.22, "highest_NQR_line_MHz": 0.173}, "H14": {"Vzz_1e21_V_per_m2": 3.56, "asymmetry": 0.12, "isotope": "2H", "quadrupole_coupling_size_MHz": 0.246, "highest_NQR_line_MHz": 0.192}, "H15": {"Vzz_1e21_V_per_m2": 3.1, "asymmetry": 0.13, "isotope": "2H", "quadrupole_coupling_size_MHz": 0.214, "highest_NQR_line_MHz": 0.168}, "H16": {"Vzz_1e21_V_per_m2": 3.27, "asymmetry": 0.12, "isotope": "2H", "quadrupole_coupling_size_MHz": 0.226, "highest_NQR_line_MHz": 0.176}, "H17": {"Vzz_1e21_V_per_m2": 3.39, "asymmetry": 0.15, "isotope": "2H", "quadrupole_coupling_size_MHz": 0.234, "highest_NQR_line_MHz": 0.184}, "H18": {"Vzz_1e21_V_per_m2": 2.83, "asymmetry": 0.03, "isotope": "2H", "quadrupole_coupling_size_MHz": 0.195, "highest_NQR_line_MHz": 0.148}, "H19": {"Vzz_1e21_V_per_m2": 3.04, "asymmetry": 0.14, "isotope": "2H", "quadrupole_coupling_size_MHz": 0.21, "highest_NQR_line_MHz": 0.165}, "Ni": {"Vzz_1e21_V_per_m2": 10.7, "asymmetry": 0.1, "isotope": "61Ni", "quadrupole_coupling_size_MHz": 41.7, "highest_NQR_line_MHz": 20.9}, "C1": {"Vzz_1e21_V_per_m2": 2.39, "asymmetry": 0.3}, "C2": {"Vzz_1e21_V_per_m2": 2.53, "asymmetry": 0.41}, "C3": {"Vzz_1e21_V_per_m2": 2.42, "asymmetry": 0.26}, "C4": {"Vzz_1e21_V_per_m2": 0.44, "asymmetry": 0.83}, "C5": {"Vzz_1e21_V_per_m2": 2.42, "asymmetry": 0.29}, "C6": {"Vzz_1e21_V_per_m2": 3.6, "asymmetry": 0.27}, "C7": {"Vzz_1e21_V_per_m2": 3.34, "asymmetry": 0.47}, "O1": {"Vzz_1e21_V_per_m2": -14.7, "asymmetry": 0.59, "isotope": "17O", "quadrupole_coupling_size_MHz": 9.11, "highest_NQR_line_MHz": 2.58}, "O2": {"Vzz_1e21_V_per_m2": -12.6, "asymmetry": 0.85, "isotope": "17O", "quadrupole_coupling_size_MHz": 7.77, "highest_NQR_line_MHz": 2.11}, "O3": {"Vzz_1e21_V_per_m2": -12.2, "asymmetry": 0.84, "isotope": "17O", "quadrupole_coupling_size_MHz": 7.58, "highest_NQR_line_MHz": 2.06}, "O4": {"Vzz_1e21_V_per_m2": -12.1, "asymmetry": 0.64, "isotope": "17O", "quadrupole_coupling_size_MHz": 7.48, "highest_NQR_line_MHz": 2.1}, "O5": {"Vzz_1e21_V_per_m2": -12.3, "asymmetry": 0.62, "isotope": "17O", "quadrupole_coupling_size_MHz": 7.59, "highest_NQR_line_MHz": 2.14}}}, "structure": {"cell": {"a": 6.904, "b": 8.768, "c": 9.155, "alpha": 73.03, "beta": 79.16, "gamma": 83.8}, "sites": [["N", "2i", 0.0163, 0.0218, 0.2163], ["N", "2i", 0.0965, 0.7625, 0.0512], ["H", "2i", 0.0399, 0.0948, 0.544], ["H", "2i", 0.0665, 0.7866, 0.6792], ["H", "2i", 0.0317, 0.6395, 0.4442], ["H", "2i", 0.1011, 0.3239, 0.048], ["H", "2i", 0.0927, 0.5403, 0.2228], ["H", "2i", 0.1356, 0.3458, 0.7835], ["H", "2i", 0.1436, 0.5917, 0.9212], ["H", "2i", 0.161, 0.0332, 0.2209], ["H", "2i", 0.2076, 0.1272, 0.6529], ["H", "2i", 0.224, 0.7467, 0.3162], ["H", "2i", 0.2469, 0.7642, 0.0406], ["H", "2i", 0.2545, 0.8532, 0.7474], ["H", "2i", 0.3608, 0.1427, 0.9522], ["H", "2i", 0.4409, 0.9129, 0.3928], ["H", "2i", 0.4294, 0.0974, 0.3531], ["H", "2i", 0.4561, 0.3192, 0.0807], ["H", "2i", 0.4003, 0.0217, 0.851], ["H", "2i", 0.4591, 0.3763, 0.6577], ["H", "2i", 0.4848, 0.4001, 0.9028], ["Ni", "1a", 0, 0, 0], ["C", "2i", 0.0236, 0.6618, 0.2071], ["C", "2i", 0.0515, 0.1161, 0.6544], ["C", "2i", 0.0551, 0.7021, 0.9269], ["C", "2i", 0.0656, 0.7296, 0.3328], ["C", "2i", 0.0981, 0.8289, 0.7736], ["C", "2i", 0.4814, 0.376, 0.3596], ["C", "2i", 0.4907, 0.4918, 0.5756], ["O", "2i", 0.3013, 0.0581, 0.9274], ["O", "2i", 0.4165, 0.0087, 0.3098], ["O", "2i", 0.467, 0.2953, 0.9809], ["O", "2i", 0.4704, 0.2355, 0.4462], ["O", "2i", 0.4674, 0.4163, 0.2172]], "relaxed_in": "r²SCAN+rVV10", "starting_structure": "a measured one from the Crystallography Open Database"}, "ground_state": {"method": "r²SCAN+rVV10", "program": "our DFT code", "energy_above_hull_meV_per_atom": 85, "magnetic_order": "ferromagnetic", "kind_of_order_is_decided_in_this_method": false}, "notes_on_the_results": {"notes": ["By Löwdin's projections, N1's p orbital along the axis of Vzz holds 1.64 electrons, and the two across it 1.22 each on average; N2's p orbital along the axis of Vzz holds 1.64 electrons, and the two across it 1.22 each on average. These counts move charge from anions to cations, so they compare only between sites with like neighbours, and to about 0.03 electron. In our tests such counts followed large changes of a gradient, but not always those of about 10%.", "Where the asymmetry is near 1, Vzz's sign and axis say little.", "The remaining notes are on the crystal's structure and ground state.", "The magnetic order is undecided, since the lowest states are too close to rank with confidence."]}, "run_times": {"this_property": ["Our DFT code, r²SCAN+rVV10 single point with electric field gradients (67 atoms, 96 k-points, spin-polarised): 70 s on 16 vCPUs (AMD EPYC).", "Our DFT code, r²SCAN+rVV10 single point (67 atoms, 96 k-points, spin-polarised): 1.9 min on 16 vCPUs (AMD EPYC).", "Together these used 49 vCPU-minutes."]}}